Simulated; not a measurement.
{"material": "amorphous SiO₂/largely crystalline HfO₂ with an oxide layer of 50% Yb and 50% Zr, at 3.6×10¹⁴ cations/cm²", "family": "thinner and thicker dipole layers between amorphous silica and largely crystalline hafnia", "design": {"dopant": "Zr", "codopant": "Yb", "share": 50, "cations": 4}, "added_cations_1e14_per_cm2": {"Yb": 1.81, "Zr": 1.81}, "method": "Learned potentials made this structure. NEP89 quenched the two films, and PET-MAD relaxed them, and then, with every mass set to 25 u, melted the middle of the stack at 5000 K, held it at 3200 K for 4.5 ps, cooled it to 1400 K in 9 ps and then to 100 K, and relaxed it. r²SCAN in VASP at 420 eV (PAW, Γ point, dipole correction) then relaxed it for up to 12 steps, towards 0.12 eV/Å. Atoms tagged 0 stayed where the potentials put them, and those tagged 2 moved as one body. A threshold shift is the vacuum step of a blank, which is the same stack with a layer of HfO₂, less this stack's. The learned potential is poor for open 4f shells, so it melted Lu in place of Yb, and only the DFT relaxation tells the two apart. There Yb is trivalent, with its 4f electrons held in the core, so their levels are left out of the gap. Our DFT code has no PAW file of Eu, Gd or Yb with 4f in the core, so VASP calculated these cells. The undoped ones are our DFT code's. The blank's layer has as many cations as this one. What HSE06 adds to the blank is taken from a blank with eight. No cell was tested for whether bonds still join the silica to the hafnia.", "check_against_measurements": "At this dose the method failed its check. With La, Al and Y, mean shifts from the blank were 0.165 V off, where predicting no shift gives 0.166, though the three came out in the measured order. From the stack with no layer, which wasn't the check's zero, they were 0.05 V off. The measured values were interpolated or scaled from other doses, and the other elements and quantities are unchecked at this one. No measured shift was compared for Yb. No measured shift was compared for Zr.", "limits": "There is no silicon channel, gate metal or fixed charge, and the layer was put at the interface by hand. The potentials have no explicit long-range electrostatics. PET-MAD's energies favour large dipoles more than r²SCAN's do, so it probably exaggerates differences between layers. The slab's free faces can set its gap. The melt's height is fixed by an assumed volume for each oxide, which the added thickness mostly repeats.", "note": "This is one small glass. Its step scatters from glass to glass by 0.6 to 1.2 V, depending on the layer, so only the mean of many is a prediction. A state's shares are of its weight inside VASP's PAW spheres, and another division would give other shares.", "zero_of_the_shifts": "The blank only adds HfO₂ to HfO₂, which should shift nothing, yet its vacuum step lies 0.21 ± 0.05 V from that of the stack with no layer, for an unknown cause. So the zero of these shifts is unsure by about that much, and those from the blank were mostly more negative than the measured ones. This layer's mean shift is negative from the blank and positive from the stack with no layer, so the calculation doesn't show which way it moves a threshold.", "threshold_shift_of_all_cells_V": {"mean": -0.121, "standard_error": 0.069, "cells": 128, "mean_from_the_stack_with_no_layer": 0.092}, "r2SCAN": {"vacuum_step_hafnia_less_silica_eV": -1.66, "slab_gap_eV": 4.356, "highest_filled_state_shares": {"O": 0.9, "Si": 0.0, "Hf": 0.09, "Zr": 0.01, "Yb": 0.0}, "lowest_empty_state_shares": {"O": 0.13, "Si": 0.0, "Hf": 0.87, "Zr": 0.0, "Yb": 0.0}, "threshold_shift_V": 0.996, "largest_force_left_eV_per_angstrom": 0.084, "dopants": {"Yb": {"effective_coordination_number": 5.0, "oxygen_bond_angstrom": 2.174, "share_of_its_oxygens_on_Si": 0.75, "share_of_its_oxygens_on_Hf": 0.58}, "Zr": {"effective_coordination_number": 5.23, "oxygen_bond_angstrom": 2.082, "share_of_its_oxygens_on_Si": 0.45, "share_of_its_oxygens_on_Hf": 0.64}}, "Si_O_Si_bridges": 39, "oxygens_on_one_Si": 18, "O_O_bonds": 0}, "structure_from_the_learned_potentials": {"cell_angstrom": [10.5, 10.5, 28.0], "elements": "O Si Si O Si Si O O O O O O O O Si Si O Si O O Si O Si O O O O O O O O O Si Si Si Si O Si O O O O O O O O O Si Si Si O O Si O Si Si Si O O Si O Si O O O O O O O O Si O O O O Hf O Hf Hf O O Hf O O Hf O O O O O O O O O Hf O O O O Hf Hf O Hf Hf Hf O O Hf O Hf O O Hf Hf Hf O Hf O Hf Hf O Hf O O O O O O O O O O O O Hf O O Hf O O Hf Hf O O O Zr O Yb Zr O Yb O O O O", "tags": "00111101010010011110101010000111100000111001111110000100010111100000100121211221211121122222111212121221122221222221121211111112212111122221121211111111111", "positions_angstrom": [[3.792, 8.636, 7.839], [7.759, 6.128, 6.106], [8.556, 1.089, 8.83], [10.366, 7.763, 12.593], [10.297, 8.888, 9.008], [1.153, 8.398, 11.778], [2.529, 9.743, 5.91], [4.288, 5.127, 10.074], [0.84, 8.974, 7.713], [9.666, 7.399, 9.1], [9.82, 1.981, 8.242], [0.315, 0.647, 6.222], [0.649, 9.117, 10.407], [5.934, 2.507, 5.816], [5.158, 8.145, 8.58], [2.665, 2.786, 11.772], [8.931, 5.518, 12.602], [3.081, 1.349, 9.224], [4.245, 3.264, 11.946], [5.305, 6.587, 8.198], [7.677, 8.746, 15.734], [7.894, 6.068, 7.717], [4.99, 4.616, 11.458], [7.062, 10.428, 5.77], [8.352, 1.574, 10.352], [6.581, 5.103, 5.658], [7.075, 1.338, 7.968], [5.059, 8.904, 5.532], [7.426, 7.683, 5.697], [5.191, 8.965, 9.963], [1.973, 6.968, 11.59], [2.478, 1.594, 12.847], [7.826, 5.485, 11.356], [0.003, 4.905, 6.245], [1.467, 10.311, 6.995], [2.9, 5.617, 6.039], [6.392, 8.9, 7.838], [5.436, 4.038, 6.123], [4.73, 5.604, 12.762], [3.981, 8.78, 14.696], [6.003, 0.74, 10.852], [0.161, 3.307, 6.092], [8.515, 2.015, 5.919], [6.594, 4.402, 11.333], [8.14, 9.776, 11.613], [7.368, 1.403, 12.912], [2.502, 2.54, 10.137], [0.993, 2.361, 17.759], [7.511, 0.717, 11.452], [7.073, 1.446, 6.349], [10.377, 5.223, 7.844], [4.625, 1.343, 8.547], [3.629, 8.592, 6.203], [8.779, 5.116, 10.061], [6.535, 8.962, 6.199], [9.963, 1.967, 6.622], [4.356, 5.309, 8.463], [8.946, 9.252, 16.564], [9.2, 5.596, 5.524], [6.69, 0.743, 14.228], [3.406, 0.184, 10.335], [4.958, 0.121, 9.842], [9.135, 10.039, 8.788], [1.372, 5.433, 5.571], [4.016, 4.548, 5.452], [2.956, 5.472, 7.664], [5.168, 4.098, 7.738], [2.117, 0.875, 8.068], [7.923, 1.004, 18.19], [3.246, 7.139, 5.631], [9.157, 5.873, 8.697], [0.31, 0.897, 17.848], [4.231, 7.465, 22.548], [4.441, 3.99, 18.976], [0.733, 10.279, 22.503], [2.263, 10.136, 18.018], [4.666, 6.733, 18.199], [0.733, 3.659, 21.013], [4.233, 8.911, 21.026], [7.197, 1.58, 15.483], [5.985, 5.074, 20.532], [3.966, 3.081, 17.309], [3.617, 3.584, 15.322], [2.181, 9.187, 12.793], [4.232, 3.658, 21.015], [0.422, 3.494, 18.772], [10.406, 5.724, 16.437], [5.985, 10.324, 20.542], [0.732, 5.024, 22.488], [7.73, 10.278, 22.503], [7.735, 5.025, 22.488], [2.483, 5.073, 20.532], [7.646, 3.813, 18.902], [2.538, 8.029, 17.394], [2.433, 6.347, 18.663], [7.73, 2.221, 22.544], [6.29, 8.977, 16.678], [7.73, 7.465, 22.547], [7.667, 9.094, 18.985], [5.982, 6.32, 22.118], [9.492, 5.179, 18.273], [4.23, 2.219, 22.546], [0.733, 8.912, 21.028], [0.632, 5.579, 12.595], [4.384, 8.042, 16.576], [2.483, 2.544, 20.731], [9.483, 7.798, 20.737], [7.732, 8.912, 21.027], [9.481, 10.324, 20.547], [6.156, 10.354, 18.42], [5.982, 7.798, 20.735], [2.482, 10.325, 20.544], [9.482, 6.319, 22.118], [9.481, 1.077, 22.127], [2.482, 6.32, 22.118], [7.832, 6.28, 18.064], [7.31, 2.622, 17.149], [0.732, 2.221, 22.543], [9.395, 10.008, 18.361], [5.982, 1.073, 22.125], [7.994, 7.317, 14.968], [1.448, 4.715, 15.631], [1.642, 4.034, 11.988], [0.698, 9.156, 18.901], [1.034, 2.874, 16.249], [4.252, 9.586, 18.512], [5.802, 4.171, 16.782], [9.481, 2.546, 20.733], [4.236, 10.277, 22.5], [10.464, 4.469, 14.193], [4.233, 5.024, 22.489], [8.7, 3.951, 16.571], [5.41, 1.627, 17.636], [2.545, 1.84, 18.132], [6.119, 5.371, 18.488], [9.483, 5.073, 20.531], [5.98, 2.545, 20.732], [7.731, 3.66, 21.014], [2.483, 7.799, 20.736], [2.595, 4.904, 17.339], [5.143, 4.717, 14.68], [2.482, 1.075, 22.126], [4.633, 6.45, 15.365], [0.732, 7.465, 22.547], [0.554, 6.334, 18.874], [3.151, 0.129, 14.145], [1.963, 6.033, 14.111], [3.435, 7.283, 13.305], [8.763, 5.242, 14.984], [5.074, 0.697, 14.123], [8.258, 8.112, 12.742], [2.554, 0.053, 16.069], [7.046, 4.486, 14.396], [7.333, 9.672, 14.381], [7.198, 6.951, 11.391]]}, "structure_after_r2SCAN": {"cell_angstrom": [10.5, 10.5, 28.0], "elements": "O Si Si O Si Si O O O O O O O O Si Si O Si O O Si O Si O O O O O O O O O Si Si Si Si O Si O O O O O O O O O Si Si Si O O Si O Si Si Si O O Si O Si O O O O O O O O Si O O O O Hf O Hf Hf O O Hf O O Hf O O O O O O O O O Hf O O O O Hf Hf O Hf Hf Hf O O Hf O Hf O O Hf Hf Hf O Hf O Hf Hf O Hf O O O O O O O O O O O O Hf O O Hf O O Hf Hf O O O Zr O Yb Zr O Yb O O O O", "tags": "00111101010010011110101010000111100000111001111110000100010111100000100121211221211121122222111212121221122221222221121211111112212111122221121211111111111", "positions_angstrom": [[3.792, 8.636, 7.839], [7.759, 6.128, 6.106], [8.543, 1.101, 8.809], [10.132, 7.794, 12.43], [10.232, 8.913, 8.943], [0.931, 8.481, 11.685], [2.529, 9.743, 5.91], [4.156, 5.165, 10.047], [0.84, 8.974, 7.713], [9.656, 7.402, 9.088], [9.82, 1.981, 8.242], [0.315, 0.647, 6.222], [0.519, 9.257, 10.336], [5.934, 2.507, 5.816], [5.158, 8.145, 8.58], [2.503, 2.924, 11.674], [8.618, 5.688, 12.539], [3.077, 1.388, 9.209], [4.069, 3.411, 12.01], [5.305, 6.587, 8.198], [7.299, 8.801, 15.53], [7.894, 6.068, 7.717], [4.852, 4.707, 11.428], [7.062, 10.428, 5.77], [8.366, 1.627, 10.322], [6.581, 5.103, 5.658], [7.075, 1.338, 7.968], [5.059, 8.904, 5.532], [7.426, 7.683, 5.697], [5.141, 8.988, 9.954], [1.767, 7.069, 11.466], [2.222, 1.726, 12.713], [7.648, 5.554, 11.206], [0.003, 4.905, 6.245], [1.467, 10.311, 6.995], [2.9, 5.617, 6.039], [6.392, 8.9, 7.838], [5.436, 4.038, 6.123], [4.588, 5.786, 12.64], [3.741, 8.898, 14.509], [6.01, 0.758, 10.795], [0.161, 3.307, 6.092], [8.515, 2.015, 5.919], [6.445, 4.455, 11.233], [8.147, 9.844, 11.566], [7.28, 1.484, 12.844], [2.51, 2.639, 10.044], [0.599, 2.463, 17.519], [7.507, 0.781, 11.406], [7.073, 1.446, 6.349], [10.377, 5.223, 7.844], [4.625, 1.343, 8.547], [3.629, 8.592, 6.203], [8.766, 5.117, 10.065], [6.535, 8.962, 6.199], [9.963, 1.967, 6.622], [4.356, 5.309, 8.463], [8.562, 9.362, 16.337], [9.2, 5.596, 5.524], [6.428, 0.802, 14.045], [3.394, 0.261, 10.371], [4.933, 0.142, 9.829], [9.062, 10.038, 8.697], [1.372, 5.433, 5.571], [4.016, 4.548, 5.452], [2.956, 5.472, 7.664], [5.168, 4.098, 7.738], [2.117, 0.875, 8.068], [7.52, 1.13, 17.998], [3.246, 7.139, 5.631], [9.157, 5.873, 8.697], [-0.088, 1.004, 17.597], [3.814, 7.612, 22.275], [4.032, 4.111, 18.728], [0.316, 10.426, 22.23], [1.876, 10.242, 17.816], [4.257, 6.842, 17.978], [0.316, 3.806, 20.74], [3.816, 9.058, 20.753], [6.859, 1.576, 15.366], [5.568, 5.221, 20.259], [3.572, 3.168, 17.094], [3.242, 3.695, 15.12], [1.903, 9.28, 12.725], [3.815, 3.805, 20.743], [0.019, 3.606, 18.522], [10.026, 5.782, 16.174], [5.568, 10.471, 20.269], [0.315, 5.172, 22.216], [7.314, 10.425, 22.23], [7.318, 5.173, 22.216], [2.066, 5.22, 20.26], [7.223, 3.944, 18.66], [2.145, 8.166, 17.184], [2.013, 6.475, 18.419], [7.313, 2.368, 22.271], [5.915, 9.058, 16.464], [7.313, 7.612, 22.274], [7.268, 9.226, 18.733], [5.565, 6.468, 21.846], [9.088, 5.28, 18.012], [3.814, 2.366, 22.274], [0.316, 9.06, 20.756], [0.389, 5.668, 12.414], [4.0, 8.17, 16.388], [2.066, 2.691, 20.458], [9.066, 7.945, 20.464], [7.316, 9.059, 20.754], [9.064, 10.472, 20.274], [5.764, 10.474, 18.169], [5.565, 7.945, 20.463], [2.065, 10.472, 20.271], [9.065, 6.466, 21.846], [9.064, 1.224, 21.855], [2.065, 6.467, 21.846], [7.425, 6.364, 17.763], [6.924, 2.732, 16.939], [0.316, 2.368, 22.27], [8.992, 10.139, 18.115], [5.565, 1.22, 21.852], [7.643, 7.369, 14.781], [1.119, 4.786, 15.404], [1.465, 4.167, 11.806], [0.285, 9.281, 18.657], [0.681, 2.96, 16.008], [3.868, 9.687, 18.309], [5.406, 4.266, 16.566], [9.065, 2.693, 20.46], [3.82, 10.424, 22.227], [10.19, 4.521, 13.95], [3.817, 5.171, 22.216], [8.364, 3.988, 16.371], [5.006, 1.74, 17.409], [2.147, 1.952, 17.912], [5.71, 5.49, 18.234], [9.066, 5.22, 20.258], [5.564, 2.692, 20.459], [7.314, 3.807, 20.741], [2.066, 7.946, 20.463], [2.187, 5.021, 17.126], [4.801, 4.811, 14.544], [2.065, 1.222, 21.853], [4.265, 6.552, 15.212], [0.316, 7.612, 22.274], [0.137, 6.452, 18.589], [2.888, 0.241, 13.969], [1.687, 6.109, 13.928], [3.192, 7.369, 13.171], [8.454, 5.288, 14.758], [4.822, 0.804, 13.854], [8.006, 8.127, 12.588], [2.296, 0.155, 15.898], [6.694, 4.525, 14.26], [6.981, 9.701, 14.158], [7.044, 7.025, 11.069]]}, "run_times": ["melt and quench of 2 cells with the learned potential PET-MAD, 64 runs (155 atoms): 2,494 to 3,785 s each on 4 vCPUs (AMD EPYC, Intel Xeon).", "r²SCAN relaxation in VASP, 128 runs (155 atoms): 905 to 5,719 s each on 16 vCPUs (AMD EPYC, Intel Xeon).", "HSE06 single point in VASP, 4 runs (155 atoms): 1,157 to 1,692 s each on 16 vCPUs (AMD EPYC, Intel Xeon)."]}